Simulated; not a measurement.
{"formula": "Ag2CdGeS4", "space_group": "Pmn2_1", "property": "lattice thermal conductivity", "of": {"temperature_K": 300}, "method": {"name": "the phonons' Boltzmann equation with three-phonon, four-phonon and isotope scattering, and wave-like tunnelling between branches, on forces from r²SCAN", "program": "The DFT code, phono3py 4.13 and FourPhonon 1.3, with our own scripts for the force constants", "known_error": "In our test of r²SCAN near 300 K on 7 crystals with such strongly damped phonons, it was typically a factor of 1.4 from the measured value, and mostly too low."}, "notes": ["The crystal is taken as perfectly ordered, and any mixing of its elements on one kind of site, as in a solid solution, would usually lower the conductivity, and greatly if their masses differ widely.", "The conductivity is a mean over directions, for the perfect lattice as it is at 0 K, whether or not that survives to this temperature.", "The force constants were fitted to the forces in 86 randomly displaced supercells, with Born charges found by perturbation theory with r²SCAN.", "The strongest bonds set the cubic forces' share, which says little of a loosely held atom.", "The carriers' medians are weighted by the heat that each mode carries, and that of the free path needn't be the product of the other two. These medians follow whichever modes still carry the heat, so more scattering can raise them.", "Branches are counted from the lowest at each wavevector.", "The phonons' mesh has 441 wavevectors, and a listed mode's share of the heat is that of all its equivalent wavevectors together. The modes nearest Γ also stand for the longer waves that the mesh misses, so their shares, and those of the lowest frequencies, depend on the mesh. The four-phonon rates are sampled at random, so the lifetime and share of a mode that is scattered mostly that way can be far off.", "Tunnelling between branches is in the conductivity, and is left out of the shares of the heat and of the medians.", "The grains' walls are taken to scatter every phonon. The values by axis within one grain have the bulk crystal's tunnelling.", "Wavevectors q are in the reciprocal axes of the conventional cell.", "The remaining notes are on the crystal's structure and ground state.", "r²SCAN puts Cu's and Ag's filled d levels too high, so such a compound's gap is typically 0.6 to 1.1 eV too narrow, and can close."], "caution": "Some of these results are doubtful; see the notes after them.", "structure": {"cell": {"a": 7.79, "b": 7.096, "c": 6.656}, "sites": [["Ag", "4b", 0.242, 0.1725, 0], ["Cd", "2a", 0, 0.3583, 0.4812], ["Ge", "2a", 0, 0.6734, 0.9847], ["S", "2a", 0, 0.3809, 0.8657], ["S", "2a", 0, 0.68, 0.319], ["S", "4b", 0.2317, 0.8308, 0.8778]], "relaxed_in": "r²SCAN", "starting_structure": "a calculated one from the Materials Project"}, "values": {"conductivity_W_per_m_K": 0.74, "conductivity_by_axis_W_per_m_K": {"a": 0.9, "b": 0.6, "c": 0.72}, "isotopically_pure_conductivity_W_per_m_K": 0.75, "conductivity_in_100_nm_grains_W_per_m_K": 0.55, "conductivity_by_axis_within_one_100_nm_grain_W_per_m_K": {"a": 0.65, "b": 0.44, "c": 0.56}, "frequency_below_which_heat_is_carried_in_100_nm_grains_cm-1": {"50%": 27, "90%": 95}, "percent_of_heat_by_the_lowest_three_branches_in_100_nm_grains": 58, "lattice_thermal_diffusivity_mm2_per_s": 0.45, "isochoric_heat_capacity_MJ_per_m3_K": 1.66, "heat_carriers": {"median_free_path_nm": 28, "median_speed_km_per_s": 1.5, "median_lifetime_ps": 16, "percent_of_heat_capacity_that_carries_half_the_heat": 0.31}, "frequency_below_which_heat_is_carried_cm-1": {"50%": 23, "90%": 83}, "percent_of_heat_by_frequency_cm-1": {"0 to 20": 43, "20 to 40": 32, "40 to 60": 11, "60 to 80": 3, "80 to 100": 4, "100 to 120": 0, "120 to 140": 1, "140 to 160": 0, "160 to 180": 0, "180 to 200": 0, "over 200": 5}, "percent_of_heat_by_branch": {"1": 26, "2": 33, "3": 11, "4": 3, "5": 1, "6": 1, "7 to 48": 24}, "modes_that_carry_the_most_heat": [{"branch": 2, "at": "q = (1/7, 0, 0)", "equivalent_wavevectors": 2, "frequency_cm-1": 11, "speed_km_per_s": 1.8, "lifetime_ps": 150, "percent_of_heat": 7.2}, {"branch": 1, "at": "q = (1/7, 0, 0)", "equivalent_wavevectors": 2, "frequency_cm-1": 10, "speed_km_per_s": 1.7, "lifetime_ps": 98, "percent_of_heat": 4.3}, {"branch": 3, "at": "q = (0, 1/7, 0)", "equivalent_wavevectors": 2, "frequency_cm-1": 27, "speed_km_per_s": 3.8, "lifetime_ps": 18, "percent_of_heat": 4.3}, {"branch": 2, "at": "q = (0, 0, 1/9)", "equivalent_wavevectors": 2, "frequency_cm-1": 9, "speed_km_per_s": 1.6, "lifetime_ps": 120, "percent_of_heat": 3.7}, {"branch": 2, "at": "q = (0, 1/7, 1/9)", "equivalent_wavevectors": 4, "frequency_cm-1": 16, "speed_km_per_s": 2.1, "lifetime_ps": 28, "percent_of_heat": 3.3}, {"branch": 2, "at": "q = (0, 1/7, 0)", "equivalent_wavevectors": 2, "frequency_cm-1": 11, "speed_km_per_s": 1.6, "lifetime_ps": 68, "percent_of_heat": 2.9}, {"branch": 2, "at": "q = (1/7, 1/7, 0)", "equivalent_wavevectors": 4, "frequency_cm-1": 16, "speed_km_per_s": 1.5, "lifetime_ps": 45, "percent_of_heat": 2.8}, {"branch": 1, "at": "q = (1/7, 0, 1/9)", "equivalent_wavevectors": 4, "frequency_cm-1": 13, "speed_km_per_s": 1.6, "lifetime_ps": 41, "percent_of_heat": 2.7}], "heat_capacity_weighted_anharmonic_linewidth_percent_of_frequency": 4.6, "cubic_forces_at_classical_thermal_displacements_percent_of_harmonic": 23, "four_phonon_percent_of_heat_carrying_phonons_scattering": 28, "tunnelling_percent_of_conductivity": 17}, "ground_state": {"method": "r²SCAN", "program": "dft", "energy_above_hull_meV_per_atom": 0, "magnetic_order": "none"}, "notes_on_the_results": {"notes": ["The conductivity would be 42% higher without four-phonon scattering, and unchanged in the relaxation-time approximation.", "Our own correction for the longest sound waves, which phono3py's mesh samples poorly, gives 17% of the conductivity.", "Tunnelling isn't calculated again for the mean values without four-phonon scattering, with one isotope of each element and in grains, but is held at 0.13 W/(m K).", "By the fitted force constants, the lowest optical mode at Γ is 29 cm⁻¹, moving the atoms mostly along a, with 87% of its kinetic energy on Ag and 13% on S; and the lowest mode of the waves that double the cell, at q = (0, 1/2, 0), is 25 cm⁻¹, moving the atoms mostly along a, with 49% of its kinetic energy on Ag, 21% on Cd, 19% on S and 11% on Ge. Under 40 cm⁻¹ the fit can be off by tens of cm⁻¹, and can hide a weak instability.", "At 300 K its phonons are strongly damped. Heat then also shifts their frequencies, which is left out, and can change the value by a third or more.", "A separate calculation of its harmonic spectrum, by frozen waves, found no imaginary mode at its own wavevectors."]}, "run_times": {"this_property": ["Drawing of randomly displaced supercells: 2 s on 4 vCPUs (AMD EPYC).", "r²SCAN single point, 90 runs: from 9 s (48 atoms, 6 k-points) to 77 s (80 atoms, 12 k-points) on 16 vCPUs (AMD EPYC), summing to 30 min.", "r²SCAN DFPT permittivity and Born charges with their ground state (16 atoms, 72 k-points, 294-point k-mesh for the density and further k-points of its own for the field's response): 2.9 min on 16 vCPUs (AMD EPYC).", "phono3py and FourPhonon, phonon Boltzmann transport with three-phonon scattering and randomly sampled four-phonon processes, after a fit of force constants to given forces (16 atoms, 441 three-phonon q-points): 3.9 min on 16 vCPUs (AMD EPYC).", "Together these used 9.9 vCPU-hours."]}}